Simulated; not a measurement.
{"formula": "Sr2CuO4", "space_group": "I4/mmm", "property": "relaxed structure and formation energy", "method": {"name": "r²SCAN", "program": "dft", "known_error": "On oxides and halides in our tests, it missed measured formation enthalpies by 0.07 eV per atom and volumes by 1% on average. Its competing phases and elements may have used any of our builds. Put on one zero, their energies agreed within 0.13 meV per atom in nine of ten, but about one magnetic run in fifty ended in another state."}, "notes": ["A learned potential took the relaxation's first steps, and DFT finished it. No distortion of lower symmetry was looked for, except any that an order of spins or orbitals brings, so the crystal may be unstable against one.", "The hull is built from a list of measured and predicted phases of these elements, in the same method. Most of those were relaxed by a learned potential and then loosely by DFT, which in a few left the potential's cell as it was.", "In our tests the cohesive energies of 22 transition metals missed by 0.4 eV per atom on average, and a compound carries its elements' errors in proportion.", "The states at the Fermi level are averaged over about 0.1 eV.", "A label such as O1 counts that element's sites, in the structure's order.", "The formation energy is relative to fcc Sr (ferromagnetic in r²SCAN, unlike the real metal; the moments lower that metal by about 8 meV per Sr atom), fcc Cu and O₂ molecules.", "Our list of phases has no other structure of this formula, so none was compared.", "The relaxed crystal is itself among the listed phases, one from the Materials Project."], "caution": "Some of these results are doubtful; see the notes after them.", "structure": {"cell": {"a": 3.847, "c": 12.261}, "sites": [["Sr", "4e", 0, 0, 0.3592], ["Cu", "2a", 0, 0, 0], ["O", "4c", 0, 0.5, 0], ["O", "4e", 0, 0, 0.156]], "relaxed_in": "r²SCAN", "before_relaxation": {"source": "a calculated one from the Materials Project", "space_group": "I4/mmm", "cell": {"a": 3.851, "c": 12.278}, "sites": [["Sr", "4e", 0, 0, 0.359], ["Cu", "2a", 0, 0, 0], ["O", "4c", 0, 0.5, 0], ["O", "4e", 0, 0, 0.156]]}}, "values": {"formation_energy_eV_per_atom": -2.021, "energy_above_hull_meV_per_atom": 33, "cohesive_energy_eV_per_atom": 4.71, "band_gap_eV": 0.0, "states_at_fermi_level_per_eV_per_atom": 0.18, "unenhanced_sommerfeld_coefficient_mJ_per_K2_per_mol_of_atoms": 0.41, "density_g_per_cm3": 5.54, "volume_Å3_per_atom": 12.96, "magnetic_order": "none", "dimensions_of_bonding": 3, "is_polar": false, "nearest_neighbours_Å": {"Cu–O": 1.91, "Sr–O": 2.49}, "neighbours": {"Sr": "9 O (1 at 2.49, 4 at 2.58 and 4 at 2.73 Å)", "Cu": "6 O (2 at 1.91 and 4 at 1.92 Å) [CuO₆ octahedron]", "O1": "2 Cu at 1.92 Å (180° apart) and 4 Sr at 2.58 Å", "O2": "1 Cu at 1.91 Å and 5 Sr (1 at 2.49 and 4 at 2.73 Å)"}, "shortest_distances_of_other_pairs_Å": {"Sr–Cu": 3.22, "Sr–Sr": 3.45, "Cu–Cu": 3.85}, "lowest_mixture_of_other_formulas": [{"formula": "Sr4Cu2O7", "space_group": "P2_1/c", "share_of_atoms": 0.619, "formation_energy_eV_per_atom": -2.198, "structure_is_from": "the Materials Project"}, {"formula": "SrO2", "space_group": "C2/c", "share_of_atoms": 0.214, "formation_energy_eV_per_atom": -2.097, "structure_is_from": "OQMD"}, {"formula": "SrCu2O4", "space_group": "I4_1/a", "share_of_atoms": 0.167, "formation_energy_eV_per_atom": -1.467, "structure_is_by_analogy": true}], "energy_above_that_mixture_meV_per_atom": 33}, "notes_on_the_results": {"notes": ["Through its 9 O, Sr shares faces with 5 Sr and 4 Cu, edges with 4 Sr, and corners with 8 Sr and 1 Cu. Through its 6 O, Cu shares faces with 8 Sr, and corners with 2 Sr and 4 Cu (Cu–O–Cu 180°).", "The SrO₂ in the mixture lies 9 meV per atom below a measured form, which is in space group I4/mmm (COD 1010114).", "No lower state came from starting with parallel or opposed spins.", "By the formula's charges, there are holes on its Cu or its anions, which r²SCAN may spread too far. So the real crystal may have moments or a gap, as most other salts with such holes do in our calculations."]}, "run_times": {"relaxation_and_ground_state": ["The learned potential PET-MAD, first guess at the structure, which DFT may not use (7 atoms): 14 s on 4 vCPUs (AMD EPYC).", "r²SCAN single point, 12 runs: from 3 s (7 atoms, 256 k-points, light settings) to 14 s (14 atoms, 128 k-points, spin-polarised, light settings) on 4 vCPUs (AMD EPYC), summing to 93 s.", "r²SCAN single point, 2 runs (14 atoms, 144 k-points, spin-polarised, light settings): 7 to 8 s each on 16 vCPUs (AMD EPYC).", "r²SCAN relaxation (7 atoms, 400 k-points, 5 steps): 7 s on 4 vCPUs (AMD EPYC).", "r²SCAN relaxation (7 atoms, 972 k-points, 4 steps): 7 s on 16 vCPUs (AMD EPYC).", "r²SCAN single point with band energies (7 atoms, 512 k-points, bands at 210 k-points): 15 s on 4 vCPUs (AMD EPYC).", "Together these used 14 vCPU-minutes."]}}